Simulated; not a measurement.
{"molecule": "CuCp(SMe2)", "what": "How (cyclopentadienyl)(dimethyl sulfide)copper ionises, takes up an electron and breaks into ions, in the gas", "formula": "C7H11CuS", "ligands": {"Cp": "cyclopentadienyl", "SMe2": "dimethyl sulfide"}, "about": "Each species is calculated as one molecule in vacuum, in its lowest form found. Molecules are chosen to fill series, and some have never been made.", "series": ["The ions of MCp(SMe2), in the gas", "The ions of Cu(SMe2)X, in the gas", "The ions of CuCpL (L neutral), in the gas", "Ions by the loss of Cp from MCp(SMe2), in the gas", "Ions by the loss of X from Cu(SMe2)X, in the gas", "Ions by the loss of Cp from CuCpL (L neutral), in the gas", "Ions by the loss of SMe2 from MCp(SMe2), in the gas", "Ions by the loss of SMe2 from Cu(SMe2)X, in the gas", "Ions by the loss of L from CuCpL (L neutral), in the gas"], "method": {"program": "PySCF 2.15.1, with density fitting. Our own code converges most of its orbitals, by direct minimisation, moves the atoms, and does some of its sums in a faster order.", "structures": "Relaxed in ωB97X-D3(BJ) and def2-TZVP (def2-SVP on C and H past 12 atoms), with core potentials beyond Kr, and with diffuse s and p functions for an anion. Differences of its forces gave the harmonic vibrations. Hirshfeld's charges and spins rest on spherical, spin-restricted Hartree–Fock atoms in their ground configurations, with fractional fillings.", "search": "A neutral's shapes, conformers and spins were searched with the learned potential OrbMol-v2, and then with DFT. Each ion was relaxed in its likely spins, first in def2-SVP, from the neutral's structure, from forms that the potential proposed and, with up to 8 atoms, from stretched and bent ones. It's the lowest form that any start reached, even if its bonds changed. Other isomers weren't searched for, and may lie lower. DFT then also relaxed CuCp(SMe2)⁻ and Cu(SMe2)⁻ from the potential's forms with an S–C bond of the dimethyl sulfide broken. No neutral had such a start, so an affinity to one of those forms includes the energy of its change of bonds. Whatever its spin, such a further form is given only if, with the shared terms, it's over 0.05 eV below the first in ωB97M-V, and below it in another functional too.", "energies": "Differences of single points on those structures, with all electrons and scalar relativity (X2C), in x2c-TZVPPall with diffuse s, p and d functions (on H, x2c-TZVPall with a diffuse s). Each electronic state is the lowest found in ωB97X-D3(BJ), and the other methods start from it. Open shells are unrestricted, and so is a singlet where that was found to lower it. The main method is ωB97M-V, whose VV10 term is added after convergence, and B2GP-PLYP is a double hybrid. Each species has the spin that is lowest in ωB97M-V, unless all three other functionals put another lower. PBE0, and r²SCAN more so, tend to spread a hole or an extra electron too widely, which makes such ions too stable. An anion counts only if it holds its electron, in ωB97M-V and at its own structure, since the energy of one that doesn't depends on the basis.", "shared_terms": "Every method's value includes the same spin–orbit shift, from two-component X2C with Boettger's screening, in a split-valence basis, with 30% exact and 70% non-collinear Slater exchange, whose spin part is scaled where a transition metal's spin would otherwise change. In tests that scaling itself lowered a state by up to 0.14 eV (2% of an ionisation energy), and which states had it isn't recorded. The shift can also miss much of a degenerate level's lowering, which matters most in small radicals of heavy metals. Adiabatic values and thresholds are for 0 K, with the same unscaled zero-point energies. Vertical ones have none. An affinity is positive where the anion lies below the neutral.", "neutrals_whose_search_was_refined_in_PBE0-D3(BJ)_in_dft": ["CuCp(SMe2)", "Cp", "CuCp", "Me2S"]}, "checks_against_measurements": ["On 24 measured vertical ionisation energies of transition metals' compounds (d⁰ and d¹⁰ halides and oxides, metallocenes and two carbonyls), ωB97M-V is off by a mean of 0.22 eV (2.3%), which passes the limit of 5% that was set beforehand, as do its trends. It had no case like this one, so this counts as unchecked.", "On 23 measured adiabatic ionisation energies of transition metals' compounds (small oxides, carbonyls, Cp compounds and three monofluorides), ωB97M-V is off by a mean of 0.22 eV (2.9%), which passes the limit of 5% that was set beforehand, as do its trends. It had no case like this one, so this counts as unchecked.", "On 36 measured adiabatic electron affinities of transition metals' compounds (mostly oxides and carbonyls, with only two halides), ωB97M-V is off by a mean of 0.20 eV (9.8%), which passes the limit of 12% that was set beforehand, as do its trends. It had no case like this one, so this counts as unchecked.", "On 14 measured vertical detachment energies (two thirds of them of metal halides' closed-shell anions), ωB97M-V is off by a mean of 0.13 eV (2.7%), but that is too few to judge. It gave no value for 1 more. Its mean signed error is -2.0%, and its largest is 0.22 eV. Its differences between related molecules are 17% off, and 5 of the 5 that are clearly not zero have the right sign. The other methods' mean errors are PBE0-D3(BJ) 11.1% on 14, r²SCAN-D4 15.0% on 14, B2GP-PLYP-D3(BJ) 5.4% on 14, CCSD(T) 1.2% on 14.", "On 16 measured thresholds of dissociative ionisation (of halomethanes, three hydrides and three carbonyls), ωB97M-V is off by a mean of 0.25 eV (2.1%), which passes the limit of 3% that was set beforehand, as do its trends. It had no case like this one, so this counts as unchecked.", "Vertical affinities and the other thresholds have no check of their own."], "check_of_the_search": "120 of these molecules, of up to 25 atoms, were drawn at random and calculated again from other starts, with twice the search. Of 63 main-group ones, 59 kept their ionisation energies and adiabatic affinity within 0.05 eV (about 0.5% of an ionisation energy), and in 1 a value changed by over 0.2 eV or only one search found the ion. Of 57 with a transition metal, 54 kept their ionisation energies and adiabatic affinity within 0.05 eV (about 0.5% of an ionisation energy), and in none a value changed by over 0.2 eV or only one search found the ion.", "check_in_a_second_code": "Psi4 1.11 repeated ωB97M-V's single points for 56 small molecules drawn at random, from its own first guess and with no search for the electronic state. Of 99 adiabatic ionisation energies and affinities, 88 agree within 0.02 eV (about 0.2% of an ionisation energy, or 1% of an affinity), and 9 differ by over 0.1 eV. In 8 of those Psi4's total energies are the higher, as they would be if it stopped in a higher state. The median difference is 0.3 meV. ", "doubts": ["Some of these results are doubtful; see the notes after them."], "ionisation": {"vertical_ionisation_energy": {"eV": {"ωB97M-V": 6.99, "PBE0-D3(BJ)": 6.86, "r²SCAN-D4": 6.78, "B2GP-PLYP-D3(BJ)": 7.78}, "agreement": "They agree on its sign, and span 1.00 eV (14% of ωB97M-V's).", "of_which_eV": {"spin–orbit": -0.02}}, "adiabatic_ionisation_energy": {"eV": {"ωB97M-V": 6.85, "PBE0-D3(BJ)": 6.73, "r²SCAN-D4": 6.67, "B2GP-PLYP-D3(BJ)": 6.89}, "agreement": "They agree on its sign, and span 0.22 eV (3% of ωB97M-V's).", "of_which_eV": {"zero-point": -0.03, "spin–orbit": 0.0}}, "the_ion's_relaxation_from_the_neutral's_structure_in_ωB97M-V_eV": -0.13, "the_orbital_that_is_emptied_in_ωB97M-V": {"percent_on": {"C 2p": 70, "Cu 3d": 24}, "rms_radius_Å": 1.9, "without_that_electron_it_is_a": "doublet"}}, "attachment": {"adiabatic_electron_affinity": {"the_ion_is": "rearranged", "eV": {"ωB97M-V": 0.78, "PBE0-D3(BJ)": 0.82, "r²SCAN-D4": 1.04}, "of_which_eV": {"zero-point": 0.15, "spin–orbit": 0.0}}, "anion's_vertical_detachment_energy": {"the_ion_is": "rearranged", "eV": {"ωB97M-V": 2.54, "PBE0-D3(BJ)": 2.3, "r²SCAN-D4": 2.05, "B2GP-PLYP-D3(BJ)": 1.35}, "agreement": "They agree on its sign, and span 1.19 eV (47% of ωB97M-V's).", "of_which_eV": {"spin–orbit": 0.0}}, "the_extra_electron's_orbital_in_the_relaxed_anion_in_ωB97M-V": {"percent_on": {"C 2p": 45, "S 3p": 25, "Cu 3d": 24}, "rms_radius_Å": 2.3, "without_that_electron_it_is_a": "singlet"}, "notes": ["At the neutral's structure, CuCp(SMe2)⁻ isn't bound in these calculations, so no vertical affinity is given.", "CuCp(SMe2)⁻ has 1 stretched or broken C–S bond (3.39 Å) and 1 new Cu–C contact at a bonding distance (1.98 Å).", "A spectrum is unlikely to show the adiabatic value, since that form is so unlike the neutral, and a barrier may lie between them.", "With its dipole of 4.9 D in ωB97M-V, the neutral may hold an electron very weakly at its own structure, farther out than these bases reach."]}, "breaking": {"a_threshold_is": "The least energy that an electron has to bring, for two parts at rest in their lowest forms. An ion can appear later than that, since no barrier or rate of breaking is calculated, and attachment happens only at the molecule's resonances, which aren't calculated either. A negative threshold means that the step gives out energy. To break a bond into neutrals or an ion pair, an electron usually has to excite the molecule first, which can take several eV more than the energy given. Only the breaks that are listed were calculated, and another, such as one within a ligand or the loss of H2 or HX, may need less.", "breaks": [{"parts": [{"species": "Cu(SMe2)", "name": "(dimethyl sulfide)copper", "spins": {"Cu(SMe2)": "doublet", "Cu(SMe2)⁺": "singlet", "Cu(SMe2)⁻": "singlet"}, "in_ωB97M-V_eV": {"adiabatic ionisation energy": 5.53, "adiabatic electron affinity, to Cu(SMe2)⁻ (rearranged)": 3.22}, "notes": ["Cu(SMe2)⁻ has 1 stretched or broken C–S bond (4.16 Å) and 1 new Cu–C contact at a bonding distance (1.96 Å).", "In ωB97M-V a singlet form of Cu(SMe2)⁻ with its dimethyl sulfide whole, in loosely held pieces, lies 2.37 eV higher at 0 K, and gives an affinity of 0.85 eV."]}, {"species": "Cp", "name": "cyclopentadienyl radical", "spins": {"Cp": "doublet", "Cp⁺": "triplet", "Cp⁻": "singlet"}, "in_ωB97M-V_eV": {"adiabatic ionisation energy": 8.32, "adiabatic electron affinity": 1.78}}], "thresholds": [{"bond dissociation energy at 0 K": "CuCp(SMe2) → Cu(SMe2) + Cp", "eV": {"ωB97M-V": 3.43, "PBE0-D3(BJ)": 3.28, "r²SCAN-D4": 3.39, "B2GP-PLYP-D3(BJ)": 3.56}, "agreement": "They agree on its sign, and span 0.28 eV (8% of ωB97M-V's).", "of_which_eV": {"zero-point": -0.14, "spin–orbit": 0.0}}, {"dissociative ionisation": "e⁻ + CuCp(SMe2) → Cu(SMe2)⁺ + Cp + 2 e⁻", "eV": {"ωB97M-V": 8.96, "PBE0-D3(BJ)": 8.94, "r²SCAN-D4": 9.24, "B2GP-PLYP-D3(BJ)": 9.16}, "agreement": "They agree on its sign, and span 0.30 eV (3% of ωB97M-V's).", "of_which_eV": {"zero-point": -0.12, "spin–orbit": 0.0}, "dissociation_energy_of_CuCp(SMe2)⁺_into_these_in_ωB97M-V_eV": 2.11}, {"dissociative ionisation": "e⁻ + CuCp(SMe2) → Cu(SMe2) + Cp⁺ + 2 e⁻", "eV": {"ωB97M-V": 11.74, "PBE0-D3(BJ)": 11.53, "r²SCAN-D4": 11.59, "B2GP-PLYP-D3(BJ)": 11.75}, "agreement": "They agree on its sign, and span 0.22 eV (2% of ωB97M-V's).", "of_which_eV": {"zero-point": -0.07, "spin–orbit": 0.0}, "dissociation_energy_of_CuCp(SMe2)⁺_into_these_in_ωB97M-V_eV": 4.9}, {"dissociative attachment": "e⁻ + CuCp(SMe2) → Cu(SMe2)⁻ (rearranged) + Cp", "eV": {"ωB97M-V": 0.21, "PBE0-D3(BJ)": 0.26, "r²SCAN-D4": 0.16, "B2GP-PLYP-D3(BJ)": 0.29}, "agreement": "They agree on its sign, and span 0.13 eV (62% of ωB97M-V's).", "of_which_eV": {"zero-point": -0.28, "spin–orbit": 0.0}, "dissociation_energy_of_CuCp(SMe2)⁻_into_these_in_ωB97M-V_eV": 0.98}, {"dissociative attachment": "e⁻ + CuCp(SMe2) → Cu(SMe2) + Cp⁻", "eV": {"ωB97M-V": 1.64, "PBE0-D3(BJ)": 1.55, "r²SCAN-D4": 1.7, "B2GP-PLYP-D3(BJ)": 1.73}, "agreement": "They agree on its sign, and span 0.18 eV (11% of ωB97M-V's).", "of_which_eV": {"zero-point": -0.14, "spin–orbit": 0.0}, "dissociation_energy_of_CuCp(SMe2)⁻_into_these_in_ωB97M-V_eV": 2.42}, {"ion pair": "e⁻ + CuCp(SMe2) → Cu(SMe2)⁺ + Cp⁻ + e⁻", "eV": {"ωB97M-V": 7.17, "PBE0-D3(BJ)": 7.2, "r²SCAN-D4": 7.55, "B2GP-PLYP-D3(BJ)": 7.32}, "agreement": "They agree on its sign, and span 0.38 eV (5% of ωB97M-V's).", "of_which_eV": {"zero-point": -0.12, "spin–orbit": 0.0}}]}, {"parts": [{"species": "CuCp", "name": "(cyclopentadienyl)copper", "spins": {"CuCp": "singlet", "CuCp⁺": "doublet", "CuCp⁻": "doublet"}, "in_ωB97M-V_eV": {"adiabatic ionisation energy": 7.52, "adiabatic electron affinity": 0.72}}, {"species": "Me2S", "name": "dimethyl sulfide", "spins": {"Me2S": "singlet", "Me2S⁺": "doublet"}, "in_ωB97M-V_eV": {"adiabatic ionisation energy": 8.57}, "notes": ["No form of Me2S⁻ was found that holds its electron and lies less than 1 eV above Me2S, in ωB97X-D3(BJ) and without zero-point energy."]}], "thresholds": [{"bond dissociation energy at 0 K": "CuCp(SMe2) → CuCp + Me2S", "eV": {"ωB97M-V": 1.54, "PBE0-D3(BJ)": 1.68, "r²SCAN-D4": 1.97, "B2GP-PLYP-D3(BJ)": 1.74}, "agreement": "They agree on its sign, and span 0.43 eV (28% of ωB97M-V's).", "of_which_eV": {"zero-point": -0.06, "spin–orbit": 0.0}}, {"dissociative ionisation": "e⁻ + CuCp(SMe2) → CuCp⁺ + Me2S + 2 e⁻", "eV": {"ωB97M-V": 9.06, "PBE0-D3(BJ)": 9.12, "r²SCAN-D4": 9.31, "B2GP-PLYP-D3(BJ)": 9.34}, "agreement": "They agree on its sign, and span 0.28 eV (3% of ωB97M-V's).", "of_which_eV": {"zero-point": -0.12, "spin–orbit": 0.0}, "dissociation_energy_of_CuCp(SMe2)⁺_into_these_in_ωB97M-V_eV": 2.21}, {"dissociative ionisation": "e⁻ + CuCp(SMe2) → CuCp + Me2S⁺ + 2 e⁻", "eV": {"ωB97M-V": 10.11, "PBE0-D3(BJ)": 10.12, "r²SCAN-D4": 10.35, "B2GP-PLYP-D3(BJ)": 10.26}, "agreement": "They agree on its sign, and span 0.24 eV (2% of ωB97M-V's).", "of_which_eV": {"zero-point": -0.1, "spin–orbit": 0.0}, "dissociation_energy_of_CuCp(SMe2)⁺_into_these_in_ωB97M-V_eV": 3.26}, {"dissociative attachment": "e⁻ + CuCp(SMe2) → CuCp⁻ + Me2S", "eV": {"ωB97M-V": 0.82, "PBE0-D3(BJ)": 0.81, "r²SCAN-D4": 0.91, "B2GP-PLYP-D3(BJ)": 0.95}, "agreement": "They agree on its sign, and span 0.14 eV (17% of ωB97M-V's).", "of_which_eV": {"zero-point": -0.11, "spin–orbit": 0.0}, "dissociation_energy_of_CuCp(SMe2)⁻_into_these_in_ωB97M-V_eV": 1.6}, {"ion pair": "e⁻ + CuCp(SMe2) → CuCp⁻ + Me2S⁺ + e⁻", "eV": {"ωB97M-V": 9.39, "PBE0-D3(BJ)": 9.25, "r²SCAN-D4": 9.29, "B2GP-PLYP-D3(BJ)": 9.47}, "agreement": "They agree on its sign, and span 0.22 eV (2% of ωB97M-V's).", "of_which_eV": {"zero-point": -0.15, "spin–orbit": 0.0}}]}], "notes": ["In ωB97M-V the lowest dissociative ionisation here is e⁻ + CuCp(SMe2) → Cu(SMe2)⁺ + Cp + 2 e⁻, at 8.96 eV. It's the lowest in the other methods too.", "In ωB97M-V the lowest dissociative attachment here is e⁻ + CuCp(SMe2) → Cu(SMe2)⁻ (rearranged) + Cp, at 0.21 eV. It's the lowest in the other methods too.", "Of the thresholds given, the lowest whose ion keeps its own bonds is e⁻ + CuCp(SMe2) → CuCp⁻ + Me2S, at 0.82 eV."]}, "structures": [{"species": "CuCp(SMe2)", "spin": "singlet", "in_ωB97X-D3(BJ)": {"parts": [{"part": "Cu", "count": 1, "Hirshfeld_charge_e": 0.29}, {"part": "Cp", "count": 1, "distances_Å": {"Cu–C": [2.167, 2.173, 2.249, 2.258, 2.309]}, "Hirshfeld_charge_e": -0.46}, {"part": "SMe2", "count": 1, "distances_Å": {"Cu–S": 2.166}, "Hirshfeld_charge_e": 0.17}], "angles_degrees": {"Cp–Cu–S": [162]}, "zero_point_energy_eV": 4.392, "atoms_Å": "Cu 0.000 0.000 0.000; C 1.134 1.363 1.398; C 1.989 0.765 0.422; C 1.568 1.220 -0.866; C 0.455 2.095 -0.679; C 0.194 2.186 0.717; H 1.210 1.232 2.478; H 2.843 0.119 0.626; H 2.044 0.982 -1.818; H -0.080 2.626 -1.468; H -0.587 2.788 1.185; C -2.169 -1.285 1.817; S -1.678 -1.367 0.088; C -3.017 -0.417 -0.648; H -1.397 -1.809 2.397; H -2.219 -0.239 2.149; H -3.137 -1.786 1.959; H -2.815 -0.356 -1.726; H -3.038 0.599 -0.229; H -3.977 -0.927 -0.484"}}, {"species": "CuCp(SMe2)⁺", "spin": "doublet", "⟨S²⟩_in_ωB97M-V": 0.76, "starts_relaxed": {"by the learned potential": 26, "by DFT": 2}, "in_ωB97X-D3(BJ)": {"parts": [{"part": "Cu", "count": 1, "Hirshfeld_charge_e": 0.45, "Hirshfeld_spin": 0.27}, {"part": "Cp", "count": 1, "distances_Å": {"Cu–C": [2.205, 2.241, 2.243, 2.247, 2.273]}, "Hirshfeld_charge_e": 0.21, "Hirshfeld_spin": 0.7}, {"part": "SMe2", "count": 1, "distances_Å": {"Cu–S": 2.208}, "Hirshfeld_charge_e": 0.34, "Hirshfeld_spin": 0.03}], "angles_degrees": {"Cp–Cu–S": [167]}, "zero_point_energy_eV": 4.361, "atoms_Å": "Cu 0.000 0.000 0.000; C 1.475 1.143 1.241; C 2.099 0.671 0.073; C 1.461 1.306 -1.091; C 0.456 2.137 -0.626; C 0.443 2.039 0.833; H 1.740 0.891 2.268; H 2.939 -0.026 0.027; H 1.755 1.153 -2.130; H -0.198 2.773 -1.224; H -0.230 2.586 1.496; C -2.268 -1.440 1.787; S -1.733 -1.366 0.072; C -3.106 -0.503 -0.706; H -1.464 -1.919 2.361; H -2.468 -0.437 2.184; H -3.171 -2.062 1.845; H -2.850 -0.368 -1.765; H -3.281 0.472 -0.233; H -4.003 -1.133 -0.630"}}, {"species": "CuCp(SMe2)⁻", "spin": "doublet", "⟨S²⟩_in_ωB97M-V": 0.76, "starts_relaxed": {"by the learned potential": 22, "by DFT": 4}, "in_ωB97X-D3(BJ)": {"parts": [{"part": "Cu", "count": 1, "Hirshfeld_charge_e": 0.47, "Hirshfeld_spin": 0.48}, {"part": "Cp", "count": 1, "distances_Å": {"Cu–C": [2.314, 2.409, 2.426, 2.529, 2.539]}, "Hirshfeld_charge_e": -0.61, "Hirshfeld_spin": 0.16}, {"part": "SMe2", "count": 1, "distances_Å": {"Cu–S": 2.265}, "Hirshfeld_charge_e": -0.86, "Hirshfeld_spin": 0.36}], "angles_degrees": {"Cp–Cu–S": [127]}, "zero_point_energy_eV": 4.243, "atoms_Å": "Cu 0.000 0.000 0.000; C 0.761 -1.051 -2.171; C 1.901 -0.372 -1.642; C 2.206 -0.936 -0.380; C 1.239 -1.951 -0.112; C 0.362 -2.036 -1.235; H 0.263 -0.823 -3.116; H 2.420 0.466 -2.114; H 3.009 -0.625 0.292; H 1.192 -2.570 0.786; H -0.488 -2.714 -1.331; C -0.734 1.750 -0.555; S -0.818 -0.378 2.078; C -1.838 1.072 2.442; H -0.415 2.538 0.150; H -0.380 2.012 -1.568; H -1.838 1.715 -0.560; H -2.660 1.182 1.719; H -1.246 1.999 2.426; H -2.277 0.962 3.448"}}], "notes_on_the_results": {"doubts": ["The double hybrid lies 0.79 eV outside the other functionals' range for the vertical ionisation energy (and over 0.6 eV for the anion's vertical detachment energy and the adiabatic electron affinity). Either side may be wrong, as where one determinant describes a species badly.", "CuCp⁻ keeps 1 imaginary mode, of up to 67i cm⁻¹, which pushing the atoms that way didn't remove."]}, "run_times": ["ωB97X-D3(BJ) relaxations of a neutral species, with its vibrations, and its single points in four functionals and with spin–orbit coupling, and its ions at that structure, its Hartree–Fock orbitals and its dipole in small fields, in PySCF, 2 runs (11 to 20 atoms): 721 to 1,268 s each on 8 vCPUs (AMD EPYC).", "search over the ions' shapes, conformers and spins, with the learned potential OrbMol-v2, 5 runs (9 to 20 atoms): 26 to 123 s each on 4 vCPUs (AMD EPYC).", "ωB97X-D3(BJ) relaxations of a cation, with its vibrations, and its single points in four functionals and with spin–orbit coupling, in PySCF, 2 runs (11 to 20 atoms): 880 to 1,616 s each on 8 vCPUs (AMD EPYC).", "ωB97X-D3(BJ) relaxations of an anion, with its vibrations, and its single points in four functionals and with spin–orbit coupling, in PySCF, 3 runs (11 to 20 atoms): 577 to 2,471 s each on 8 vCPUs (AMD EPYC, Intel Xeon).", "search over shapes, conformers and spins, with the learned potential OrbMol-v2 (10 atoms): 18 s on 4 vCPUs (AMD EPYC).", "ωB97X-D3(BJ) relaxations of a neutral species, with its vibrations, and its single points in four functionals and with spin–orbit coupling, and its ions at that structure, its Hartree–Fock orbitals and its dipole in small fields, in PySCF, 3 runs (9 to 10 atoms): 157 to 875 s each on 4 vCPUs (AMD EPYC).", "ωB97X-D3(BJ) relaxations of a cation, with its vibrations, and its single points in four functionals and with spin–orbit coupling, in PySCF, 3 runs (9 to 10 atoms): 149 to 537 s each on 4 vCPUs (AMD EPYC).", "ωB97X-D3(BJ) relaxations of an anion, with its vibrations, and its single points in four functionals and with spin–orbit coupling, in PySCF, 3 runs (10 atoms): 340 to 882 s each on 4 vCPUs (AMD EPYC).", "ωB97X-D3(BJ) relaxations of an anion, in PySCF (9 atoms): 109 s on 4 vCPUs (AMD EPYC)."]}